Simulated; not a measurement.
{"formula": "RbNa2LiH4", "space_group": "Cmcm", "property": "effective masses", "method": {"name": "r²SCAN without spin–orbit coupling or phonons, as the bare bands' conductivity masses, averaged over each edge's carriers at 300 K", "program": "The DFT code and BoltzTraP2 26.3.1", "known_error": "In our tests against HSE06 with spin–orbit coupling, r²SCAN's mean masses were 8% off for the electrons of 12 semiconductors and 13% off for the holes of nine, which were mostly too light."}, "notes": ["A carrier's mass is the harmonic mean over directions.", "The distance to the next band is the least at one k-point, among the states within 0.1 eV of the edge.", "Coordinates of k are in the reciprocal axes of the conventional cell.", "The remaining notes are on the crystal's structure and ground state.", "The gap in r²SCAN is typically 20 to 30% too narrow, by our tests."], "values": {"electron_mass_mₑ": 0.63, "electron_masses_by_direction_mₑ": {"along b": 0.52, "along a": 0.67, "along c": 0.77}, "electron_density_of_states_mass_mₑ": 0.66, "effective_density_of_conduction_states_at_300_K_per_cm3": 1.4e+19, "conduction_bottom_at": "Γ", "distance_to_the_next_conduction_band_eV": 0.18, "hole_mass_mₑ": 2.3, "hole_masses_by_direction_mₑ": {"along a": 1.2, "along c": 3.0, "along b": 8.2}, "hole_density_of_states_mass_mₑ": 4.6, "effective_density_of_valence_states_at_300_K_per_cm3": 2.4e+20, "valence_top_at": "near k = (0.47, 0, 0)", "distance_to_the_next_valence_band_eV": 0.0}, "structure": {"cell": {"a": 3.516, "b": 12.096, "c": 11.718}, "sites": [["Rb", "4c", 0, 0.0987, 0.25], ["Na", "8f", 0, 0.3642, 0.0441], ["Li", "4c", 0, 0.8281, 0.25], ["H", "4a", 0, 0, 0], ["H", "4c", 0, 0.4014, 0.25], ["H", "8f", 0, 0.2559, 0.6188]], "relaxed_in": "r²SCAN", "starting_structure": "a calculated one from the Alexandria database"}, "ground_state": {"method": "r²SCAN", "program": "dft", "energy_above_hull_meV_per_atom": 20, "magnetic_order": "none"}, "run_times": {"this_property": ["r²SCAN single point with band energies, 6 runs (16 atoms, 48 k-points): from 4 s (bands at 54 k-points) to 15 s (bands at 78 k-points) on 16 vCPUs, summing to 63 s.", "r²SCAN single point with band energies (16 atoms, 48 k-points, bands at 1 k-point): 7 s on 4 vCPUs (Intel Xeon).", "BoltzTraP2, band interpolation and Boltzmann transport (16 atoms, 5 bands, 619 irreducible k-points): 16 s on 4 vCPUs (AMD EPYC).", "Together these used 18 vCPU-minutes."]}}